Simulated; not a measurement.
{"formula": "HfMoO4", "space_group": "I4_1/amd", "property": "band gap", "method": {"name": "HSE06, without phonons or spin–orbit coupling", "program": "dft", "known_error": "In our one test on a magnet of a 4d or 5d metal HSE06's gap was about 2 eV wider than the measured one, and in 44 magnetic insulators of 3d metals it missed by 0.7 eV on average."}, "notes": ["Those differ slightly, which adds to the error of any difference between the runs, and can by itself fail a check.", "The least direct gap is taken within one spin.", "HSE06's band edges were sought on its k-mesh, at points where the ground state's bands lie at or near their edges, and where its own levels pointed to a narrower gap. So a place that symmetry doesn't fix is usually taken from those bands, and is only rough.", "Excitations within a partly filled d shell can absorb light far below this gap.", "An atomic sphere holds only a third to three quarters of a 4d or 5d ion's spin.", "Coordinates of k are in the reciprocal axes of the conventional cell.", "The remaining notes are on the crystal's structure and ground state.", "The gap in r²SCAN+U may be too narrow, but a U on Mo or W can also open a gap in a crystal that is really a metal.", "r²SCAN+U can choose the wrong magnetic order, or give one to a crystal that really has none."], "caution": "Some of these results are doubtful; see the notes after them.", "structure": {"origin_choice": 2, "cell": {"a": 5.002, "c": 10.005}, "sites": [["Hf", "4a", 0, 0.75, 0.125], ["Mo", "4b", 0, 0.25, 0.375], ["O", "16f", 0.2544, 0, 0]], "relaxed_in": "r²SCAN+U (U = 2.7 eV on Mo)", "starting_structure": "a calculated one from the Alexandria database"}, "values": {"band_gap_eV": 3.13, "gap_type": "between opposite spins", "valence_top_at": "zone-boundary point k = (0.5, 0, 0.5)", "conduction_bottom_at": "Γ", "least_direct_gap_eV": 3.66, "least_direct_gap_at": "near k = (0.4, 0.4, 0)", "band_gap_with_spin_orbit_eV": null, "sizes_of_the_largest_moments_within_atomic_spheres_μB": {"Mo": 1.29}}, "ground_state": {"method": "r²SCAN+U", "program": "dft", "energy_above_hull_meV_per_atom": 50, "band_gap_eV": 3.01, "band_gap_with_spin_orbit_eV": 3.01, "magnetic_order": "ferromagnetic"}, "notes_on_the_results": {"notes": ["The valence top is in the majority spin, and the conduction bottom in the other.", "HSE06 can hold up moments and open a false gap in a compound of a 4d or 5d metal that is really a metal, as many ruthenates and molybdates are.", "HSE06 with spin–orbit coupling isn't set up here for magnets. The change that the coupling makes in r²SCAN+U would leave a gap of 3.13 eV, but what it does to this partly filled shell there needn't hold in HSE06.", "The remaining notes are on the crystal's structure and ground state.", "The gap depends on the magnetic order: on the k-points of the final runs in r²SCAN+U, an order with opposed spins at +1.9 meV per Mo has a gap about 0.4 eV wider than the given order's."]}, "run_times": {"this_property": ["HSE06 single point with band energies (12 atoms, 75 k-points, bands at 8 k-points, spin-polarised): 55 s on 16 vCPUs (AMD EPYC).", "PBEsol+U single point, 2 runs (12 atoms, 16 k-points, spin-polarised): 6 s each on 4 vCPUs (AMD EPYC).", "PBEsol+U search for the lowest filling of the orbitals (12 atoms, 16 k-points, spin-polarised, light settings): 4 s on 4 vCPUs (AMD EPYC).", "HSE06 single point with band energies (12 atoms, 75 k-points, bands at 8 k-points, spin-polarised): 2.6 min on 16 vCPUs (AMD EPYC).", "Together these used 58 vCPU-minutes."]}}